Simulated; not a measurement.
{"formula": "CaGa2P2", "space_group": "P6_3/mmc", "property": "point defect", "of": {"defect": "Se on P's site"}, "method": {"name": "r²SCAN supercell at one k-point, searched from several starting structures in PBEsol, corrected for its size, and set against HSE06's band edges", "program": "VASP 6.6.1, with our DFT code for the band edges and the permittivity, and pydefect 0.10.1 for the correction", "known_error": "Twenty donors' levels were 0.15 eV from measured ones on average, but the seven deeper than 0.1 eV were 0.4 off and the worst 1.4; formation energies were 0.5 eV off for Schottky and Frenkel pairs, nearly all in halides, and a like calculation of neutral oxygen vacancies was 0.8 eV off."}, "notes": ["Charges from +1 to −1 were calculated, in a supercell of 70 atoms whose images lie 10.2 Å apart. There, at one mean-value k-point, away from Γ, VASP relaxed eleven defect structures with PBEsol, and then, with r²SCAN, the best at each charge that the defect held. A relaxation stops, often at its first step in the second functional, once it is predicted to gain under 4 meV more in the first or 8 meV in the second, and that gain is counted. One that runs out of steps may have up to 50 meV left. The size correction (after Kumagai and Oba) uses a static permittivity of 15.1 to 18.1 by axis."], "caution": "Some of these results are doubtful; see the notes after them.", "values": {"host_band_gap_eV": 0.76, "stable_charges": [1, -1], "further_charges_may_be_stable": true, "transition_levels": [{"charges": "+1/-1", "above_valence_band_eV": 0.69, "below_conduction_band_eV": 0.07}], "formation_energy_with_fermi_level_at_valence_band_top_eV": {"+1": 1.58, "0": 2.32, "-1": 2.97}, "formation_energy_with_fermi_level_in_mid_gap_eV": 1.96, "growth_for_these_energies": {"favours_the_defect": "most", "chemical_potentials_from_elements_at_0_K_eV": {"Se": -2.68, "P": -1.02}, "in_equilibrium_with": ["solid CaGa₄ from the Materials Project", "solid GaP from the Materials Project", "solid CaSe from the Materials Project"]}}, "structure": {"cell": {"a": 3.84, "c": 16.398}, "sites": [["Ca", "2a", 0, 0, 0], ["Ga", "4f", "1/3", "2/3", 0.1754], ["P", "4f", "1/3", "2/3", 0.6155]], "relaxed_in": "r²SCAN", "starting_structure": "a calculated one from the Materials Project"}, "ground_state": {"method": "r²SCAN", "program": "our DFT code", "energy_above_hull_meV_per_atom": 0, "magnetic_order": "none"}, "notes_on_the_results": {"notes": ["Aligned by the mean electrostatic potential, HSE06's valence-band top lies 0.16 eV below r²SCAN's, and its conduction-band bottom 0.15 eV above r²SCAN's, whose gap is 0.45 eV with the supercell's settings. Unless it is said below, a deep level stays put while those edges move, so its depth changes by that edge's shift.", "The level (+1/−1) takes more than one electron at once, but there the charge 0 lies 0.05 eV higher, so near that a negative U isn't shown.", "At a charge of +1, it has 3 Ga at 2.59 to 2.62 Å and 3 Ca at 3.01 Å, where P had 3 Ga at 2.43 Å and 3 Ca at 2.92 Å. At a charge of −1, it has 2 Ga at 2.54 Å and 3 Ca at 2.91 to 2.94 Å, where P had 3 Ga at 2.43 Å and 3 Ca at 2.92 Å (of which 1 Ga is now 3.90 Å away), and one Ga atom has moved 1.5 Å away from the defect's site.", "At a charge of −1 the extra electrons spread widely from each of the search's usual starting structures that settled in PBEsol, whose conduction band lies too low. So four distorted starting structures were relaxed again at a k-point where that band lies 0.62 eV higher. The lowest structure that kept those electrons localised was relaxed in r²SCAN at the usual k-point, and kept them there too.", "The level (+1/−1) lies so near the conduction-band bottom that the charge −1 may not be stable. Only the nearest neighbours are listed, so longer bonds may be left out.", "The remaining notes are on the crystal's structure and ground state.", "In r²SCAN, a gap as narrow as this crystal's is often half the real one, or less."]}, "run_times": {"this_property": ["Our DFT code, r²SCAN single point (10 atoms, 72 k-points): 7 s on 4 vCPUs (Intel Xeon Platinum 8488C).", "Our DFT code, HSE06 single point with band energies (10 atoms, 98 k-points, bands at 1 k-point): 38 s on 16 vCPUs (Intel Xeon).", "Our DFT code, r²SCAN single point with band energies (10 atoms, 128 k-points, bands at 4 k-points): 11 s on 4 vCPUs (Intel Xeon Platinum 8259CL).", "Our DFT code, r²SCAN DFPT Γ-point phonons, permittivity and Born charges with their ground state (10 atoms, 128 k-points, 784-point k-mesh for the density and further k-points of its own for the field's response): 45 s on 16 vCPUs (AMD EPYC).", "pydefect, finite-size charge corrections, 14 runs: 2 to 3 s each on 4 vCPUs (AMD EPYC), summing to 35 s.", "Its runs, timed or not, include those on the perfect crystal, and any on an element, but not those behind its hull of competing phases."]}}